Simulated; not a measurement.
{"formula": "Na2Se", "space_group": "Fm-3m", "property": "relaxed structure and ground state", "method": {"name": "r²SCAN", "program": "ABINIT 10.8.3", "in_general": "The crystal is relaxed with density functional theory in ABINIT, a plane-wave PAW code, using r²SCAN, a meta-GGA functional, with spin. DFT starts from a learned potential's guess (PET-MAD or PET-OMat) where that lies near the starting structure, and from the starting structure too where the guess goes far. A few collinear magnetic orders are tried wherever a moment survives, and the relaxation keeps the starting symmetry unless such an order lowers it. All this is at 0 K, for perfectly ordered crystals, without zero-point energy, spin–orbit coupling, a Hubbard U or long-range dispersion forces. ABINIT's PAW files are the JTH set, which was made with PBE."}, "values": {"volume_Å3_per_atom": 26.19, "density_g_per_cm3": 2.64, "formation_energy_eV_per_atom": -1.259, "band_gap_eV": 2.63, "least_direct_gap_eV": 2.63, "magnetic_order": "none"}, "structure": {"cell": {"a": 6.799}, "sites": [["Na", "8c", 0.25, 0.25, 0.25], ["Se", "4a", 0, 0, 0]], "relaxed_in": "r²SCAN", "starting_structure": "a measured one from the Crystallography Open Database", "before_relaxation": {"space_group": "Fm-3m", "cell": {"a": 6.809}, "sites": [["Na", "8c", 0.25, 0.25, 0.25], ["Se", "4a", 0, 0, 0]]}}, "measured": ["Measured at an unlisted temperature: a = 6.809 Å (Zintl et al., Zeitschrift für Elektrochemie und angewandte physikalische Chemie 40, 588, 1934; COD 1011378). Cells that old were often given in kX units, and so may be 0.2% too short. The relaxed volume is 0.4% smaller."], "notes_on_the_results": {"notes": ["Relaxed Na₂Se: space group Fm-3m, 3 atoms in the primitive cell, 26.19 Å³ per atom, 2.64 g/cm³", "Neighbours: Na has 4 Se at 2.94 Å [NaSe₄ tetrahedron]. Se has 8 Na at 2.94 Å [SeNa₈ cube]. The shortest Na–Na distance is 3.40 Å.", "Formation energy: −1.259 eV per atom, from bcc Na (space group Im-3m) and trigonal Se (space group P3_121).", "Magnetism: no moments survive from a start with parallel spins.", "Band gap (r²SCAN): 2.63 eV, direct, at Γ."]}, "run_times": {"this_calculation": ["ABINIT, r²SCAN single point, 2 runs (3 atoms): 34 s (6×6×6 k-mesh) and 38 s (4×4×4 k-mesh, spin-polarised, light settings) on 16 vCPUs (AMD EPYC).", "The learned potential PET-OMat, finite-difference Hessian to precondition DFT's relaxation (3 atoms): 7 s on 4 vCPUs (AMD EPYC).", "ABINIT, r²SCAN relaxation (3 atoms, 4×4×4 k-mesh, 3 steps): 64 s on 16 vCPUs (AMD EPYC).", "ABINIT, r²SCAN single point with band energies (3 atoms, 5×5×5 k-mesh, bands at 56 k-points): 49 s on 16 vCPUs (AMD EPYC).", "Together these used 50 vCPU-minutes."]}}